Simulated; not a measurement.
{"material": "amorphous Hf₉₀Al₁₀ oxide", "nominal_atomic_percent": {"Al": 3.39, "Hf": 30.51, "O": 66.1}, "how_its_cells_were_made": "The learned potential PET-MAD-S 1.6 cooled 6 melts of about 100 atoms (starting temperature 4000 to 4500 K) at 96 to 260 K/ps, with its pressure corrected to DFT's, to 45% of their starting temperature, and then to 300 K in a few ps. VASP, in r²SCAN+rVV10 without spin, then relaxed each glass's atoms and volume at 0 K. Springs kept the hot anions from pairing. So fast a quench leaves more disorder than a real glass has, and the composition may really crystallise or unmix.", "cell": "Number 3 of 6. One cell's values scatter about the glass's.", "atoms_in_the_cell": {"Al": 4, "Hf": 30, "O": 66}, "structure": {"method": "A learned potential's quench, last relaxed in r²SCAN+rVV10 by our DFT code.", "cubic_cell_side_angstrom": 10.83, "positions_angstrom": {"Al": [[8.22, 7.33, 4.75], [2.66, 0.81, 0.92], [5.24, 10.43, 1.42], [1.81, 8.9, 5.9]], "Hf": [[1.79, 3.61, 2.3], [6.15, 7.03, 0.18], [4.82, 3.86, 4.68], [7.82, 8.02, 7.91], [7.67, 3.61, 6.22], [4.63, 4.11, 1.27], [10.42, 2.66, 7.64], [4.55, 9.66, 9.4], [2.38, 7.48, 8.49], [8.59, 10.11, 4.76], [3.1, 9.04, 3.16], [8.83, 4.87, 9.56], [9.75, 2.11, 3.72], [8.06, 9.84, 0.76], [5.16, 8.64, 5.71], [10.81, 6.86, 3.62], [8.09, 0.28, 8.41], [1.61, 0.16, 8.53], [5.85, 3.1, 9.3], [5.16, 5.89, 8.14], [9.92, 7.71, 10.55], [7.26, 2.22, 1.18], [2.74, 3.86, 7.23], [4.82, 1.27, 6.81], [7.6, 4.72, 3.07], [10.75, 9.94, 2.37], [1.46, 1.09, 5.33], [10.46, 6.03, 6.88], [1.87, 6.59, 1.0], [10.42, 1.63, 10.82]], "O": [[4.28, 7.86, 4.22], [7.54, 3.61, 10.43], [9.52, 6.85, 8.69], [1.84, 10.47, 2.0], [6.77, 0.36, 1.66], [0.21, 7.86, 1.72], [3.36, 2.42, 5.63], [0.82, 4.45, 7.52], [1.43, 8.17, 4.23], [6.35, 9.58, 8.48], [6.54, 4.97, 4.8], [6.08, 3.27, 2.68], [1.62, 1.96, 7.43], [10.33, 0.81, 8.73], [4.21, 4.93, 6.24], [2.42, 9.31, 9.35], [9.95, 1.0, 1.89], [6.23, 1.34, 8.37], [10.12, 9.79, 0.41], [3.2, 2.35, 1.55], [8.26, 0.94, 10.49], [8.54, 6.77, 6.37], [8.15, 1.12, 4.28], [6.0, 7.33, 7.02], [8.77, 3.79, 4.56], [9.63, 5.77, 0.23], [7.04, 6.55, 9.28], [10.59, 0.06, 4.24], [6.14, 5.67, 1.68], [10.51, 2.11, 5.72], [5.43, 2.46, 0.31], [7.06, 8.62, 4.78], [3.68, 4.36, 3.15], [0.47, 3.04, 1.04], [6.55, 4.39, 7.83], [8.0, 7.77, 0.66], [8.43, 2.01, 7.31], [3.66, 0.24, 8.15], [2.6, 10.29, 4.88], [9.18, 4.43, 7.45], [8.69, 9.61, 2.65], [3.36, 8.43, 6.85], [1.13, 2.36, 3.72], [8.71, 6.37, 3.37], [8.45, 9.84, 6.84], [1.07, 5.53, 2.53], [5.42, 10.58, 5.85], [1.01, 10.27, 6.77], [3.24, 7.82, 1.52], [6.01, 2.55, 5.75], [4.1, 2.97, 8.32], [5.87, 9.1, 0.39], [8.68, 3.26, 2.14], [4.49, 10.35, 2.9], [8.63, 9.19, 9.43], [4.48, 7.57, 9.43], [4.09, 0.05, 0.16], [5.17, 4.99, 10.13], [9.72, 8.33, 4.63], [0.98, 7.56, 7.04], [1.08, 7.1, 10.03], [0.11, 5.59, 5.08], [10.04, 3.26, 9.61], [2.84, 4.9, 0.72], [1.49, 0.98, 10.43], [3.12, 5.62, 8.33]]}}, "density": {"method": "The volume that VASP's r²SCAN+rVV10 gave after the learned potential's quench.", "known_error": "It was 4% from the measured density (root mean square) in 45 oxide glasses and dense films.", "g_per_cm3": 8.52}, "thermal_conductivity": {"method": "Calculated by the harmonic theory of Allen and Feldman, in r²SCAN+rVV10 without spin, by our plane-wave PAW DFT code. That relaxed the cell's atoms again at its volume, to 0.003 eV/Å, and found its force constants by perturbation theory, at 500 eV and Γ. They were interpolated to 4×4×4 wavevectors, with the long-ranged forces of the Born charges. A mode's diffusivity sums its couplings to the others by the heat flux, and we gave that sum's delta function a Gaussian's standard deviation of 1.2 meV, which is four spacings of the lower half of the modes. The modes have Bose–Einstein statistics, and the structure is frozen at every temperature. Anharmonicity, the long free paths of sound waves, any electrons' heat and a film's interfaces are left out.", "known_error": "It usually reads low, and it failed its check on films. For about 55 bulk oxide glasses at room temperature, it gave a median 0.8 of the measured value, and 0.65 to 1.1 for eight in ten. About a quarter of those were measured as diffusivities, which we multiplied by our own heat capacities. For 19 oxide and nitride films the median was 0.8 too, but that range was 0.5 to 1.6, and it predicted the changes between one laboratory's films no better than assuming none. In–Zn and In–Ga–Zn oxides read 0.45 to 0.75, and no oxide of Hf or Zr could be checked. Other temperatures are nearly unchecked, and the cold values can be much lower still, as Si₃N₄'s was at 100 K.", "at_300_k_w_per_m_k": 0.752, "along_x_y_and_z_at_300_k_w_per_m_k": [0.764, 0.764, 0.729], "by_temperature_w_per_m_k": {"100 K": 0.363, "150 K": 0.502, "200 K": 0.611, "250 K": 0.693, "300 K": 0.752, "400 K": 0.828, "500 K": 0.871, "600 K": 0.896}}, "dielectric_response": {"method": "Perturbation theory in r²SCAN+rVV10 by our DFT code, on a shifted 2×2×2 mesh, with the ions' part from the harmonic modes at Γ. One soft mode can dominate that part in a cell.", "known_error": "These weren't themselves checked against measurements. In 356 oxide cells both constants were a median 2% above those of a method in VASP, whose static constant erred by about 25% against measured oxides. That one was 1.6 to 1.8 times too high for five of nine films with much La or Zr, and only 0.4 to 0.6 of the four highest measured constants, those of Nb₂O₅, SrTa₂O₆, LaLuO₃ and a bismuth borate.", "electronic_dielectric_constant": 4.06, "static_dielectric_constant": 17.2, "mean_born_charges_e": {"Al": 2.93, "Hf": 4.9, "O": -2.41}}, "notes_on_the_results": {"remarks": ["1 of the 6 melts showed Bragg peaks at first, and ended amorphous only when cooled again, faster."]}, "run_times": ["r²SCAN+rVV10 relaxation, perturbation theory with a field and Allen–Feldman sums in our DFT code (100 atoms): 861 s on 16 vCPUs (AMD EPYC)."]}